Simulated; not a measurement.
{"title": "HCl breaking the Si–Ge dimer bond of (*Ge)₂(*GeCl)SiCl, on Si₀.₅Ge₀.₅(100)-(2×1), with one Cl on each dimer atom, at site 4", "sort": "cleavage of a dimer bond", "process": "chemical etching, by neutral molecules or atoms in a vacuum, with no ions, light or solvent", "equation": "(*Ge)₂(*GeCl)SiCl + HCl(g) → (*Ge)₂SiCl₂ + *GeHCl", "notation": "A star marks an atom that is bound to the rest of the solid, a dot a dangling bond, and (g) one molecule or atom in the gas.", "surface": "Si₀.₅Ge₀.₅(100)-(2×1), with one Cl on each dimer atom.", "molecules": ["HCl, hydrogen chloride"], "series": [{"series": "A molecule breaks one of a surface atom's bonds (the proton's relay: none; the surface: Si₀.₅Ge₀.₅(100)-(2×1), with one Cl on each dimer atom; the site: 4; the bond: to *GeCl (a dimer bond); the atom's end groups: Cl; the atom's bonds to the solid: 3)", "what_changes": "the etchant", "here": "HCl"}, {"series": "A molecule breaks one of a surface atom's bonds (the etchant: HCl; the proton's relay: none; the surface: Si₀.₅Ge₀.₅(100)-(2×1), with one Cl on each dimer atom; the site: 4; the atom's end groups: Cl; the atom's bonds to the solid: 3; the kind of bond: one to the solid)", "what_changes": "the bond", "here": "to *GeCl (a dimer bond)"}, {"series": "A molecule breaks one of a surface atom's bonds (the etchant: HCl; the proton's relay: none; the atom's end groups: Cl; the atom's bonds to the solid: 3; the kind of bond: one to the solid)", "what_changes": "the surface and its site, and where an atom has unlike bonds the one that breaks", "here": "Si₀.₅Ge₀.₅(100)-(2×1), with one Cl on each dimer atom; site 4; (*Ge)₂(*GeCl)SiCl; bond to *GeCl (a dimer bond)"}, {"series": "A molecule breaks one of a surface atom's bonds (the etchant: HCl; the proton's relay: none; the surface: Si₀.₅Ge₀.₅(100)-(2×1), with one Cl on each dimer atom; the site: 4; the atom's end groups at first: Cl; the kind of bond: one to the solid; the earlier steps' gas: HCl)", "what_changes": "the number of earlier steps on that atom, and where an atom has unlike bonds the one that breaks", "here": "0, (*Ge)₂(*GeCl)SiCl, bond to *GeCl (a dimer bond)"}, {"series": "A molecule breaks one of a surface atom's bonds (the etchant: HCl; the proton's relay: none; the surface: Si₀.₅Ge₀.₅(100)-(2×1), with one Cl on each dimer atom; the site: 4; the atom's end groups at first: Cl; the kind of bond: one to the solid; the earlier steps' gas: Cl₂)", "what_changes": "the number of earlier steps on that atom, and where an atom has unlike bonds the one that breaks", "here": "0, (*Ge)₂(*GeCl)SiCl, bond to *GeCl (a dimer bond)"}, {"series": "A molecule breaks one of a surface atom's bonds (the etchant: HX; the proton's relay: none; the surface: Si₀.₅Ge₀.₅(100)-(2×1), with one X on each dimer atom; the site: atom 53, (*Ge)₂(*GeX)SiX; the bond: to *GeX (a dimer bond); the atom's end groups: X; the atom's bonds to the solid: 3)", "what_changes": "the halogen X", "here": "Cl"}], "method": {"slab": "The slab was cut from the bulk crystal, with 7 atomic layers and an H-capped back. The lowest 2 layers and their H are held. For this record DFT relaxed all but the 32 held atoms of the slab's 80 (Ge₂₈Si₂₈H₁₆Cl₈), in a periodic cell of 11.07 by 11.07 Å at 90° (1.22 nm²) that is 27.5 Å high. The cell's sides and the held atoms' places were set beforehand, with our DFT code, another plane-wave PAW code.", "dft": "Plane-wave PAW DFT in VASP 6.6.1, with a cutoff of 500 eV, a 2×2 mesh of k-points shifted from Γ by 0.5 and 0.5 of a step, Gaussian smearing of 0.01 eV and a dipole correction. Each gas is one molecule in a box, at the same cutoff. The PAW datasets are VASP's Cl_h, Ge_GW, Ge_d, H_GW and Si, whose projectors are applied in real space on slabs. Of an element's two, the one with the d shell as valence is for its atoms in the bonds that the search named, those that leave, those bound to N, O or F before the step, and a gas's. Structures were converged on r²SCAN+rVV10's own forces, to 0.03 eV/Å unless a doubt says otherwise, by our optimiser, in which a learned potential only chooses the next point. A few later relaxations took BFGS steps instead. Each energy is then a single point from a fresh start, with its total moment held at a whole number. Where a closed shell on a slab had orbitals that polarise easily, or a narrow gap, a start with opposed moments was tried too, and a triplet if that won, if the gap was narrow or, in r²SCAN+rVV10, if one atom had filled and empty levels close together. A molecule with a small gap was tried at other total moments. Other methods began from r²SCAN+rVV10's moments, and on a slab kept an open shell's total. The lowest state is given, and that search can miss a lower one. The values in HSE06-D3(BJ), rev-vdW-DF2 and RPBE are such single points on r²SCAN+rVV10's structures, and not those methods' own minima or saddles. RPBE has no dispersion term, so can put a state that dispersion binds, as it does a large adsorbed molecule, far too high. Short launches in RPBE start each run, seed its spins, and print the charges of r²SCAN+rVV10's orbitals, which they then hold still. Their energies and forces, of which VASP can warn, aren't used. HSE06's exact exchange is on VASP's coarser grid (PRECFOCK = Fast), which by an estimate puts about 1% of such cases off by 0.02 to 0.05 eV, or over 10% of a small value.", "search": "Paths were searched with the potential PET-MAD (PET-MAD-S 1.6, learned from r²SCAN without spin), with D3(BJ) added. From 1 choice of reacting atoms it relaxed 107 poses with the bonds half made, tried to climb from 13 of them to saddles, and drove the bonds from 10 other starts, and found 11 paths, repeats included. 2 of the lowest paths were then tried in DFT. The record gives one that runs downhill from the gas if there is one, and otherwise the lowest, preferring those without side reactions. Each saddle has a negative curvature in DFT, and was followed down on both sides. A lower path, or another reaction altogether, may exist. Any barrier between the gas and the path's start wasn't searched for in DFT. Beside those counts, a second search from 29 new starts, with another learned potential, offered DFT one further path. The lowest product was also sought by a second search, from new starts.", "clusters": "A value “on a cluster” is the slab's in HSE06-D3(BJ), plus the named method's less HSE06-D3(BJ)'s on H13Cl3Ge5Si4, which is cut from each structure around the reacting atoms, with H on its 12 cut bonds. A gas is its own cluster. Those runs are PySCF's, all-electron and scalar-relativistic (X2C), with density fitting and no counterpoise correction. The functionals are in x2c-TZVPPall with added diffuse functions, and the VV10 and rVV10 terms are evaluated on densities that were converged without them. Whatever the cluster leaves out, such as most of a molecule's binding by dispersion, stays the hybrid's. As a test of the cut, the change from r²SCAN+rVV10 to HSE06-D3(BJ) in the barrier differs by 0.01 eV between cluster and slab, or 0% of that value. In six steps of deposition, ωB97M-V's values on a cluster lay a mean 0.07 eV (6%) from its values on the whole slab in our DFT code, mostly binding more, and 0.19 eV (25%) for one adsorption.", "zero_point_terms": "They are harmonic, from the vibrations of 10 atoms at and around the reacting bonds, with all the others held. DFT's are from central differences of 0.03 Å, which soften the turning of an X–H, so that a free H₂'s or HF's reads up to about 200i cm⁻¹. "}, "known_errors": ["Where 17 saddles from the same search were set against experiments, mostly for small molecules on silicon and metals, r²SCAN+rVV10's energy from the gas was off by 0.38 eV on average (70% of their mean size), and too low in 16. Against seven measured activation energies of eliminations from silanes, halodisilanes and germanes in the gas, r²SCAN+rVV10 with zero-point terms was off by 0.18 eV on average (8%), and missed our mark on the changes between like reactions (0.28 eV off, or about 100% of their mean size). On those molecules ωB97M-V (7%) and CCSD(T) (5%) met our marks. The highest step of one atom's removal didn't predict the measured activation energies of eight whole etches of Si and SiO₂, and missed our mark. Three of those, all by halogens or their atoms, had a stage for which no path to a stable product was found, and the other five were off by 0.8 eV on average (about 80%). These checks, and any counts of repeated searches, are from calculations in our DFT code, another code. The quickest 26 of 28 steps that were searched afresh in both codes had the same sort of outcome, though in one a search found only a part of the path. Their r²SCAN+rVV10 barriers and other energies differed by a mean 0.018 eV (under 2%), and by at most 0.05 eV but for two reaction energies (0.13 and 0.28 eV), whose searches probably found different products. The other 2 weren't compared.", "In a random 44 steps with a whole barrier, a harder search from another seed moved that by a mean 0.04 eV (3%), and lowered no highest saddle by over 0.05 eV, but in two it found only a barrier 0.3 or 0.5 eV (5 or 48%) higher. Of eight with a partial or stray path, it lowered one by 1.05 eV (75% of those barriers' mean). Of 11 with no barrier, it gave a saddle in one. ", "Energies are electronic ones, extrapolated to no smearing, with no zero-point, thermal or entropy terms and no spin–orbit coupling. They hold for this slab and coverage, and the slab's size wasn't varied for this case."], "doubts": ["The alloy is one random arrangement, with each layer half Ge and every dimer Si–Ge, whereas Ge gathers at a real face."], "reacting_bonds": {"mechanism_searched": "The reacting Si atom gains Cl, and the Ge atom from which it parts gains H.", "site_and_mechanism": "directly", "bonds_to_form": ["Si53–Cl81", "Ge50–H82"], "bonds_to_break": ["Cl81–H82", "Si53–Ge50"]}, "outcome": "One saddle was found on the path.", "values": [{"quantity": "barrier", "definition": "The energy of the saddle less that of the path's start.", "eV": {"r²SCAN+rVV10": 1.69, "HSE06-D3(BJ)": 1.78, "rev-vdW-DF2": 1.54, "RPBE": 2.2, "ωB97M-V on a cluster": 1.91}, "agreement": "The slab's 3 methods with dispersion span 0.24 eV, or 14% of r²SCAN+rVV10's value.", "zero_point_term_to_add_eV": {"r²SCAN+rVV10": -0.07}}, {"quantity": "saddle's energy from the gas", "definition": "The energy of the saddle less that of the reactants apart. It's negative where the saddle lies below the gas's level.", "eV": {"r²SCAN+rVV10": 1.52, "HSE06-D3(BJ)": 1.6, "rev-vdW-DF2": 1.38, "RPBE": 2.24, "ωB97M-V on a cluster": 1.75}, "agreement": "The slab's 3 methods with dispersion agree on the sign, and span 0.22 eV, or 14% of r²SCAN+rVV10's value. RPBE, without dispersion, has the same sign as r²SCAN+rVV10.", "zero_point_term_to_add_eV": {"r²SCAN+rVV10": -0.04}}, {"quantity": "reverse barrier", "definition": "The energy of the saddle less that of the path's end.", "eV": {"r²SCAN+rVV10": 1.65, "HSE06-D3(BJ)": 1.71, "rev-vdW-DF2": 1.46, "RPBE": 1.44, "ωB97M-V on a cluster": 1.92}, "agreement": "The slab's 3 methods with dispersion span 0.25 eV, or 15% of r²SCAN+rVV10's value.", "zero_point_term_to_add_eV": {"r²SCAN+rVV10": -0.1}}, {"quantity": "largest rise", "definition": "Each method's own largest rise from one state to a later one, between the reactants and the products, among the states that it calculated. In r²SCAN+rVV10 it's from the path's start to the saddle.", "eV": {"r²SCAN+rVV10": 1.69, "HSE06-D3(BJ)": 1.78, "rev-vdW-DF2": 1.54, "RPBE": 2.24, "ωB97M-V on a cluster": 1.91}, "agreement": "The slab's 3 methods with dispersion span 0.24 eV, or 14% of r²SCAN+rVV10's value.", "zero_point_term_to_add_eV": {"r²SCAN+rVV10": -0.07}}, {"quantity": "adsorption energy", "definition": "The energy of the path's start less that of the reactants apart. It's negative where the gas binds, before it reacts. Only places near the reacting sites were searched.", "eV": {"r²SCAN+rVV10": -0.17, "HSE06-D3(BJ)": -0.18, "rev-vdW-DF2": -0.16, "RPBE": 0.04, "ωB97M-V on a cluster": -0.16}, "agreement": "The slab's 3 methods with dispersion agree on the sign, and span 0.02 eV, or 12% of r²SCAN+rVV10's value. RPBE, without dispersion, has the opposite sign to r²SCAN+rVV10.", "zero_point_term_to_add_eV": {"r²SCAN+rVV10": 0.03}}, {"quantity": "reaction energy", "definition": "The energy of the path's end less that of the reactants apart. It's negative where the step releases energy. The product is the minimum in which this path ends, and may not be the lowest.", "eV": {"r²SCAN+rVV10": -0.13, "HSE06-D3(BJ)": -0.11, "rev-vdW-DF2": -0.08, "RPBE": 0.8, "ωB97M-V on a cluster": -0.17}, "agreement": "The slab's 3 methods with dispersion agree on the sign, and span 0.05 eV, or 38% of r²SCAN+rVV10's value. RPBE, without dispersion, has the opposite sign to r²SCAN+rVV10.", "zero_point_term_to_add_eV": {"r²SCAN+rVV10": 0.06}}, {"quantity": "reaction energy to the lowest product found", "definition": "The same equation's energy, to the lowest product found, which was built from another form of it by exchanging the places of unlike groups on one or two atoms, and relaxed by DFT. No path to that product was calculated. This case's series take this value. Its route or site: directly. In it Ge50 is bonded to H82, Cl74, Si47 and Si42; Si53 is bonded to Cl81, Cl77, Ge46 and Ge45; Cl81 is bonded to Si53; H82 is bonded to Ge50.", "eV": {"r²SCAN+rVV10": -0.38, "HSE06-D3(BJ)": -0.36, "rev-vdW-DF2": -0.3, "RPBE": 0.62}, "agreement": "The slab's 3 methods with dispersion agree on the sign, and span 0.08 eV, or 21% of r²SCAN+rVV10's value. RPBE, without dispersion, has the opposite sign to r²SCAN+rVV10."}], "rate_constants": {"about": "log₁₀ of rates in s⁻¹ over one saddle at one site, by harmonic transition-state theory. Each takes its method's energies, and r²SCAN+rVV10's quantum vibrations of the atoms that the zero-point terms cover, with those under 50 cm⁻¹ raised to that. The spread is that of the methods with dispersion. It isn't the whole error, since tunnelling, other paths, anharmonic motion and the other atoms' entropy are left out. None is given where a barrier is too low for the theory, or from a molecule that the method binds by under 3kT. They haven't been checked against measurements, and aren't rates of growth or etching.", "tables": [{"of": "From the gas over the saddle. It's for a free site and an ideal gas at 1 Torr, and holds while adsorbed molecules mostly desorb again. None is given where they would mostly fill the site.", "rates": [{"celsius": 25, "log10_per_second": {"r²SCAN+rVV10": -22.3, "HSE06-D3(BJ)": -23.6, "rev-vdW-DF2": -19.9, "RPBE": -34.5, "ωB97M-V on a cluster": -26.2}, "spread_in_decades": 6.3}, {"celsius": 250, "log10_per_second": {"r²SCAN+rVV10": -11.5, "HSE06-D3(BJ)": -12.2, "rev-vdW-DF2": -10.1, "RPBE": -18.4, "ωB97M-V on a cluster": -13.7}, "spread_in_decades": 3.6}, {"celsius": 600, "log10_per_second": {"r²SCAN+rVV10": -5.6, "HSE06-D3(BJ)": -6.0, "rev-vdW-DF2": -4.8, "RPBE": -9.7, "ωB97M-V on a cluster": -6.9}, "spread_in_decades": 2.1}]}, {"of": "From the path's start over the saddle. The molecule can desorb instead, so this doesn't rank gases by how readily they react.", "rates": [{"celsius": 25, "log10_per_second": {"r²SCAN+rVV10": -15.8, "HSE06-D3(BJ)": -17.3, "rev-vdW-DF2": -13.2, "RPBE": null, "ωB97M-V on a cluster": -19.4}, "spread_in_decades": 6.2}, {"celsius": 250, "log10_per_second": {"r²SCAN+rVV10": -4.1, "HSE06-D3(BJ)": -4.9, "rev-vdW-DF2": null, "RPBE": null, "ωB97M-V on a cluster": null}}]}, {"of": "Backwards from the path's end over the saddle.", "rates": [{"celsius": 25, "log10_per_second": {"r²SCAN+rVV10": -13.1, "HSE06-D3(BJ)": -14.1, "rev-vdW-DF2": -10.0, "RPBE": -9.7, "ωB97M-V on a cluster": -17.7}, "spread_in_decades": 7.7}, {"celsius": 250, "log10_per_second": {"r²SCAN+rVV10": -1.6, "HSE06-D3(BJ)": -2.1, "rev-vdW-DF2": 0.2, "RPBE": 0.4, "ωB97M-V on a cluster": -4.2}, "spread_in_decades": 4.4}, {"celsius": 600, "log10_per_second": {"r²SCAN+rVV10": 4.6, "HSE06-D3(BJ)": 4.3, "rev-vdW-DF2": 5.7, "RPBE": 5.8, "ωB97M-V on a cluster": 3.0}, "spread_in_decades": 2.7}]}]}, "states": {"about": "All of these are r²SCAN+rVV10's, unless a key names another method. An atom's number is its place in the cell, and a bonded neighbour is any atom within about 1.3 times the sum of the covalent radii, which at a saddle can be a mere contact. Energies count from the surface before the step, with any arriving gas far away. An imaginary wavenumber is from DFT's curvature along a direction that the optimiser's model gave, so its size is roughly a lower limit. Stiff vibrations are the harmonic ones above 1300 cm⁻¹, of the atoms around the reacting bonds alone. A slab's gap and edges are those of the whole thin slab at its k-points, surface states and underside included, so they aren't the material's own. Those points omit Γ, so they can overstate even the slab's gap, and serve only to compare states. Where a molecule has no bound empty level, its LUMO is a state of its box. The dipole is the whole cell's, and is positive where its positive end is on top. Bader's charges are left out where their basins were doubtful, and on a slab with covalent bonds between like atoms, where their signs can mislead. Hirshfeld's are on another scale, and are usually several times smaller. ", "in_order": [{"state": "the surface before the step", "is": "a minimum", "lengths_Å": {"Si53–Ge50": 2.46}, "bonded_neighbours_Å": {"Ge50": "Cl74 2.16, Si47 2.40, Si42 2.41, Si53 2.46", "Si53": "Cl77 2.04, Ge46 2.38, Ge45 2.39, Ge50 2.46"}, "hirshfeld_charges_e": {"Ge50": 0.1, "Si53": 0.11}, "gap_eV": {"r²SCAN+rVV10": 1.48, "HSE06-D3(BJ)": 1.89}, "band_edges_from_the_vacuum_eV": {"r²SCAN+rVV10": {"highest_filled": -6.3, "lowest_empty": -4.82}, "HSE06-D3(BJ)": {"highest_filled": -6.59, "lowest_empty": -4.69}}, "dipole_e_Å": -0.9}, {"state": "the arriving gas", "is": "a molecule of HCl", "lengths_Å": {"Cl81–H82": 1.28}, "stiff_vibrations_per_cm": [2979], "bonded_neighbours_Å": {"Cl81": "H82 1.28", "H82": "Cl81 1.28"}, "hirshfeld_charges_e": {"Cl81": -0.11, "H82": 0.11}, "homo_lumo_gap_eV": {"r²SCAN+rVV10": 7.79, "HSE06-D3(BJ)": 8.3}}, {"state": "the path's start", "is": "a minimum", "energy_eV": -0.17, "lengths_Å": {"Si53–Cl81": 5.14, "Ge50–H82": 3.92, "Cl81–H82": 1.28, "Si53–Ge50": 2.46}, "stiff_vibrations_per_cm": [2866], "bonded_neighbours_Å": {"Ge50": "Cl74 2.18, Si47 2.40, Si42 2.41, Si53 2.46", "Si53": "Cl77 2.04, Ge46 2.38, Ge45 2.39, Ge50 2.46", "Cl81": "H82 1.28", "H82": "Cl81 1.28"}, "hirshfeld_charges_e": {"Ge50": 0.1, "Si53": 0.11, "Cl81": -0.13, "H82": 0.06}, "gap_eV": {"r²SCAN+rVV10": 1.48, "HSE06-D3(BJ)": 1.89}, "dipole_e_Å": -1.1}, {"state": "the saddle", "is": "a saddle", "energy_eV": 1.52, "lengths_Å": {"Si53–Cl81": 2.31, "Ge50–H82": 1.97, "Cl81–H82": 1.42, "Si53–Ge50": 2.98}, "angles_deg": {"H82–Cl81–Si53": 74, "Ge50–Si53–Cl81": 77, "Cl81–H82–Ge50": 158, "Si53–Ge50–H82": 52}, "imaginary_wavenumber_per_cm": 778, "stiff_vibrations_per_cm": [1465], "bonded_neighbours_Å": {"Ge50": "Cl74 2.23, Si47 2.38, Si42 2.39, Si53 2.98", "Si53": "Cl77 2.11, Cl81 2.31, Ge46 2.38, Ge45 2.40, Ge50 2.98", "Cl81": "H82 1.42, Si53 2.31", "H82": "Cl81 1.42"}, "hirshfeld_charges_e": {"Ge50": 0.04, "Si53": 0.16, "Cl81": 0.09, "H82": 0.03}, "gap_eV": {"r²SCAN+rVV10": 1.45, "HSE06-D3(BJ)": 1.87}, "dipole_e_Å": -0.75}, {"state": "the path's end", "is": "a minimum", "energy_eV": -0.13, "lengths_Å": {"Si53–Cl81": 2.05, "Ge50–H82": 1.56, "Cl81–H82": 2.53, "Si53–Ge50": 3.59}, "stiff_vibrations_per_cm": [1905], "bonded_neighbours_Å": {"Ge50": "H82 1.56, Cl74 2.14, Si47 2.36, Si42 2.38", "Si53": "Cl81 2.05, Cl77 2.07, Ge46 2.40, Ge45 2.41", "Cl81": "Si53 2.05", "H82": "Ge50 1.56"}, "hirshfeld_charges_e": {"Ge50": 0.15, "Si53": 0.18, "Cl81": -0.06, "H82": -0.09}, "gap_eV": {"r²SCAN+rVV10": 1.48, "HSE06-D3(BJ)": 1.89}, "dipole_e_Å": -0.9}]}, "structures": {"about": "Positions in Å of the reacting groups and the atoms that hold them, with the vacuum along +z. The minima and saddles are r²SCAN+rVV10's. The slab is periodic in its plane, so two bonded atoms may be printed a cell apart.", "the path's start": "Si42 6.96 6.84 13.85; Ge45 9.66 4.22 13.87; Ge46 12.36 6.96 13.92; Si47 9.77 9.63 13.91; Ge50 8.81 7.77 15.08; Si53 10.55 6.03 15.16; Cl74 8.24 8.31 17.11; Cl77 11.00 5.55 17.09; Cl81 10.90 8.33 19.74; H82 10.09 8.28 18.75", "the saddle": "Si42 6.96 6.86 13.84; Ge45 9.60 4.23 13.85; Ge46 12.36 7.02 13.92; Si47 9.76 9.64 13.89; Ge50 8.78 7.81 15.07; Si53 10.88 5.70 15.24; Cl74 7.92 8.68 16.93; Cl77 12.26 4.28 15.96; Cl81 10.41 6.17 17.46; H82 9.57 7.01 16.68", "the path's end": "Si42 6.87 6.84 13.81; Ge45 9.65 4.23 13.92; Ge46 12.35 6.97 13.99; Si47 9.77 9.74 13.85; Ge50 8.52 8.08 14.99; Si53 11.02 5.55 15.40; Cl74 8.07 8.54 17.03; Cl77 12.41 4.15 16.01; Cl81 10.37 6.11 17.26; H82 9.62 6.98 15.01"}, "run_times": ["search for the step's paths with the learned potential PET-MAD and D3(BJ) (82 atoms): 1,431 s on 16 vCPUs (AMD EPYC).", "starts for a second search with the learned potential PET-MAD and D3(BJ) (82 atoms): 244 s on 8 vCPUs (AMD EPYC).", "searches for saddles and their ends with a learned potential, and not DFT (82 atoms): 93 s on one shared H100.", "single points on a second search's paths with the learned potential PET-MAD and D3(BJ) (82 atoms): 28 s on 4 vCPUs (AMD EPYC).", "search for the lowest product with the learned potential PET-MAD and D3(BJ) (82 atoms): 197 s on 16 vCPUs (AMD EPYC).", "first guesses at the step's saddles with the learned potential PET-MAD and D3(BJ) (82 atoms): 224 s on 16 vCPUs (Intel Xeon).", "relaxations with a learned potential, and not DFT (82 atoms): 40 s on one shared H100.", "checks of the proposed structures with the learned potential PET-MAD and D3(BJ) (82 atoms): 29 s on 8 vCPUs (Intel Xeon).", "single points of a molecule or a capped cluster in HSE06-D3(BJ), ωB97M-V, r²SCAN+rVV10, in a triple-zeta basis, in PySCF, 4 runs (23 to 25 atoms): 324 to 567 s each on 16 vCPUs (AMD EPYC, Intel Xeon).", "single points of a molecule or a capped cluster in HSE06-D3(BJ), ωB97M-V, r²SCAN+rVV10, in a triple-zeta basis, in PySCF (2 atoms): 6 s on 8 vCPUs (AMD EPYC)."]}